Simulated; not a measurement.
{"material": "amorphous Zr₀.₆Ga₀.₄O₁.₈ on Si", "family": "amorphous insulators on silicon, germanium and other cubic channels", "design": {"channel": "Si", "host": "Zr", "guest": "Ga", "share": 0.4, "nitrogen": 0}, "what": "one periodic stack of amorphous Zr₀.₆Ga₀.₄O₁.₈ and Si(001), with two interfaces", "formula": "Ga16Zr24O88Si88", "method": "A stack is periodic, with two abrupt interfaces on Si(001), and has no native oxide, interlayer, hydrogen or fixed charge. The insulator has just enough extra anions to take the electrons of the faces' cut bonds. The insulator was melted and quenched between the faces by the learned potential PET-MAD, with every mass set to 25 u, under restraints that keep the channel whole, its back bonds free of anions, the anions apart and the film unpolarised. Then r²SCAN relaxed it for up to about eight steps at one k-point, with the channel's inner planes held, and lined up the two sides by the potentials at their atoms. The insulator's edges are medians over 6 cells of the glass alone, which PET-MAD quenched and r²SCAN relaxed. They are from PBE0 with 1/ε∞ of exact exchange, in one snapshot of PET-MAD's zero-point and 300 K vibrations. The channel's edges are HSE06's at r²SCAN's lattice, with the valence edge raised as spin–orbit coupling raises r²SCAN's. The code is our DFT code, but for the channel's lattice and spin–orbit shift and the glass's ε∞, which are VASP's.", "check_against_measurements": {"summary": "This method failed its check, against internal photoemission from one group on 12 channels and photoemission from seven groups on silicon. Between channels, a change in the insulator's conduction edge over the channel's valence edge was 0.68 eV off (root mean square), where 0.5 was allowed and predicting no change gives 0.70. A change of insulator was 0.69 eV off for electrons, against 0.64, and 0.87 for holes, against 0.92. Without silica, both were about twice as far off as predicting no change. Against internal photoemission, the conduction edges of insulators other than silica lay 0.5 eV too low on silicon, on average, and 0.5 eV too high on germanium. Barriers for holes were 0.7 eV too high on average, and Al₂O₃'s and HfO₂'s on silicon 0.9 to 2.3 eV too high. Nine of the alloy channels weren't compared, SiGe among them. The channel's gap, which the barrier for electrons subtracts, is unchecked, as are the density, the permittivity and the bonds.", "properties": {}}, "caveats": ["The potential feels no long-range field, and it sets where the ions near the interface end up, and so the interface's dipole. Melting eight pairs again in r²SCAN moved their mean barriers by up to 0.7 eV, and the standard errors leave that out.", "A stack has a gap if r²SCAN gives it over 0.3 eV at its one k-point. The others are averaged in, and the mean is unsound if they are the majority.", "By our own rule, a cell is partly crystallised if its cations' strongest Bragg peak is over half a perfect crystal's. Glassy ones have 0.15 to 0.4 of it, and some lie between.", "The hybrid's gaps of these glasses can miss those of real films by about 2 eV either way. Silica's is 9.9 eV against a measured 8.9 (Afanas'ev and Stesmans, 2000)."], "why_null": "On silicon, melts by this potential put the conduction edges of Al₂O₃, AlN and ZrO₂ 0.9 to 1.7 eV below those from internal photoemission, so such melts' barriers are left null where the cations are mostly Al or mostly Zr.", "against_photoemission": "This very pair wasn't compared. In the check's ZrO₂ on Si, the insulator's conduction edge over the channel's valence edge is 0.57 eV below the median of 3 series of measurements (whose values span 1.0 eV), and the barrier for holes is 0.30 eV above the median of 3 series of measurements (whose values span 0.6 eV). This design may miss by another amount.", "this_stack": {"electron_barrier_ev": null, "hole_barrier_ev": null, "r2scan_gap_at_one_k_point_ev": 0.959}, "mean_of_all_stacks": {"electron_barrier_ev": null, "hole_barrier_ev": null, "percent_with_a_gap": 100.0}, "partly_crystallised": false, "strongest_bragg_peak_of_the_cations": 0.279, "mean_atom_of_the_channel_faces": {"bonds_to_insulator_anions": 2.0, "bonds_to_insulator_cations": 0.0, "bonds_along_the_face": 0.0, "share_with_under_four_bonds": 0.0}, "largest_force_left_ev_angstrom": 0.336, "quench_ps": 14.1, "structure_from_learned_potential": {"lattice_angstrom": [[10.88, 0.0, 0.0], [0.0, 10.88, 0.0], [0.0, 0.0, 31.378]], "sites_fractional": [["Si", 0.0218, 0.029, 0.4323], ["Si", 0.2162, 0.241, 0.4347], ["Si", 0.966, 0.4632, 0.4372], ["Si", 0.2743, 0.7634, 0.4342], ["Si", 0.4699, 0.9779, 0.4324], ["Si", 0.7514, 0.2657, 0.45], ["Si", 0.5132, 0.5205, 0.4392], ["Si", 0.7152, 0.7317, 0.4353], ["Si", 0.1083, 0.3708, 0.3884], ["Si", 0.3645, 0.1282, 0.3927], ["Si", 0.1258, 0.8737, 0.3928], ["Si", 0.3755, 0.621, 0.3902], ["Si", 0.6219, 0.3678, 0.3969], ["Si", 0.8698, 0.1342, 0.3909], ["Si", 0.6166, 0.8733, 0.3893], ["Si", 0.8678, 0.6212, 0.3957], ["Si", 0.9938, 0.2446, 0.3445], ["Si", 0.2475, 0.9988, 0.3474], ["Si", 0.9966, 0.7467, 0.3501], ["Si", 0.2451, 0.4965, 0.348], ["Si", 0.4975, 0.2487, 0.3496], ["Si", 0.7502, 0.0004, 0.3484], ["Si", 0.4978, 0.7463, 0.3457], ["Si", 0.746, 0.4958, 0.3499], ["Si", 0.125, 0.125, 0.3034], ["Si", 0.375, 0.375, 0.3034], ["Si", 0.125, 0.625, 0.3034], ["Si", 0.375, 0.875, 0.3034], ["Si", 0.625, 0.125, 0.3034], ["Si", 0.875, 0.375, 0.3034], ["Si", 0.625, 0.625, 0.3034], ["Si", 0.875, 0.875, 0.3034], ["Si", 0.0, 0.0, 0.26], ["Si", 0.25, 0.25, 0.26], ["Si", 0.0, 0.5, 0.26], ["Si", 0.25, 0.75, 0.26], ["Si", 0.5, 0.0, 0.26], ["Si", 0.75, 0.25, 0.26], ["Si", 0.5, 0.5, 0.26], ["Si", 0.75, 0.75, 0.26], ["Si", 0.125, 0.375, 0.2167], ["Si", 0.375, 0.125, 0.2167], ["Si", 0.125, 0.875, 0.2167], ["Si", 0.375, 0.625, 0.2167], ["Si", 0.625, 0.375, 0.2167], ["Si", 0.875, 0.125, 0.2167], ["Si", 0.625, 0.875, 0.2167], ["Si", 0.875, 0.625, 0.2167], ["Si", 0.0, 0.25, 0.1734], ["Si", 0.25, 0.0, 0.1734], ["Si", 0.0, 0.75, 0.1734], ["Si", 0.25, 0.5, 0.1734], ["Si", 0.5, 0.25, 0.1734], ["Si", 0.75, 0.0, 0.1734], ["Si", 0.5, 0.75, 0.1734], ["Si", 0.75, 0.5, 0.1734], ["Si", 0.125, 0.125, 0.13], ["Si", 0.375, 0.375, 0.13], ["Si", 0.125, 0.625, 0.13], ["Si", 0.375, 0.875, 0.13], ["Si", 0.625, 0.125, 0.13], ["Si", 0.875, 0.375, 0.13], ["Si", 0.625, 0.625, 0.13], ["Si", 0.875, 0.875, 0.13], ["Si", 0.0007, 0.0031, 0.084], ["Si", 0.2512, 0.246, 0.0869], ["Si", 0.9964, 0.5043, 0.0858], ["Si", 0.2456, 0.7532, 0.0839], ["Si", 0.4997, 0.0031, 0.0877], ["Si", 0.7485, 0.2523, 0.0847], ["Si", 0.4958, 0.5088, 0.0848], ["Si", 0.7481, 0.7483, 0.0866], ["Si", 0.123, 0.3715, 0.0461], ["Si", 0.381, 0.1266, 0.0426], ["Si", 0.1275, 0.8829, 0.0376], ["Si", 0.3684, 0.6315, 0.0379], ["Si", 0.6278, 0.3889, 0.0423], ["Si", 0.8724, 0.1258, 0.0394], ["Si", 0.6207, 0.8755, 0.0458], ["Si", 0.871, 0.6299, 0.0404], ["Si", 0.986, 0.2736, 0.9989], ["Si", 0.2835, 0.9885, 0.9948], ["Si", 0.9697, 0.7801, 0.9981], ["Si", 0.2555, 0.4737, 0.0001], ["Si", 0.4805, 0.2844, 0.003], ["Si", 0.7549, 0.9793, 0.9999], ["Si", 0.4867, 0.7776, 0.9976], ["Si", 0.7737, 0.4822, 0.9937], ["Zr", 0.2244, 0.5049, 0.4955], ["O", 0.6387, 0.0233, 0.8339], ["Ga", 0.0973, 0.4432, 0.5957], ["O", 0.3685, 0.9432, 0.7102], ["O", 0.2411, 0.0653, 0.9528], ["O", 0.6179, 0.6239, 0.4505], ["O", 0.1321, 0.9477, 0.6917], ["O", 0.8866, 0.9858, 0.5584], ["O", 0.359, 0.3563, 0.6241], ["Zr", 0.798, 0.6084, 0.7859], ["O", 0.9805, 0.0506, 0.886], ["O", 0.1681, 0.7018, 0.709], ["O", 0.8702, 0.4421, 0.7588], ["Ga", 0.2999, 0.117, 0.9024], ["O", 0.3054, 0.4503, 0.7151], ["O", 0.2084, 0.5008, 0.5569], ["Ga", 0.9498, 0.7144, 0.8995], ["Zr", 0.0252, 0.1067, 0.5772], ["Ga", 0.7438, 0.8853, 0.8379], ["O", 0.0685, 0.7905, 0.8647], ["O", 0.5937, 0.6632, 0.6394], ["Ga", 0.5396, 0.3909, 0.5273], ["O", 0.3678, 0.8783, 0.629], ["O", 0.5571, 0.3423, 0.8539], ["O", 0.0242, 0.5612, 0.8834], ["O", 0.2436, 0.6792, 0.4755], ["Zr", 0.2542, 0.812, 0.7478], ["O", 0.0506, 0.5037, 0.4774], ["O", 0.9314, 0.4587, 0.5898], ["Zr", 0.1259, 0.4099, 0.8997], ["O", 0.9715, 0.6759, 0.7981], ["O", 0.2444, 0.2593, 0.8733], ["O", 0.373, 0.8705, 0.4479], ["O", 0.6034, 0.3509, 0.7617], ["Zr", 0.4442, 0.5013, 0.8482], ["O", 0.4705, 0.0876, 0.8965], ["O", 0.2943, 0.1875, 0.7398], ["Zr", 0.2548, 0.2637, 0.8051], ["O", 0.5448, 0.4307, 0.686], ["O", 0.8001, 0.5024, 0.8385], ["Ga", 0.6254, 0.7154, 0.9059], ["O", 0.0785, 0.1743, 0.7956], ["O", 0.0859, 0.2283, 0.6953], ["O", 0.3851, 0.8816, 0.9811], ["Zr", 0.7468, 0.0932, 0.7033], ["Zr", 0.4712, 0.4931, 0.7462], ["O", 0.8928, 0.9284, 0.8125], ["O", 0.845, 0.2132, 0.5884], ["O", 0.7856, 0.7709, 0.885], ["O", 0.5316, 0.0328, 0.475], ["O", 0.2992, 0.1406, 0.6446], ["Zr", 0.7907, 0.378, 0.6115], ["Zr", 0.2996, 0.2081, 0.5823], ["Ga", 0.2741, 0.9805, 0.6603], ["Ga", 0.5508, 0.7692, 0.7628], ["O", 0.3612, 0.6174, 0.6472], ["Zr", 0.1237, 0.6104, 0.8284], ["O", 0.4399, 0.8957, 0.7834], ["O", 0.8586, 0.726, 0.7325], ["O", 0.8798, 0.3776, 0.9961], ["Ga", 0.426, 0.0625, 0.7495], ["O", 0.9648, 0.9673, 0.4752], ["O", 0.5833, 0.5581, 0.8868], ["Ga", 0.2268, 0.5723, 0.6805], ["O", 0.7674, 0.129, 0.4729], ["O", 0.4532, 0.2427, 0.5427], ["O", 0.7485, 0.2616, 0.6708], ["Ga", 0.5738, 0.1451, 0.5136], ["O", 0.2485, 0.7126, 0.8002], ["O", 0.1222, 0.1312, 0.4506], ["O", 0.657, 0.0408, 0.5489], ["O", 0.1397, 0.4528, 0.6532], ["Ga", 0.9186, 0.1924, 0.9065], ["Zr", 0.6094, 0.2125, 0.8068], ["Zr", 0.4573, 0.9598, 0.8467], ["O", 0.882, 0.7841, 0.6479], ["O", 0.0068, 0.7219, 0.9529], ["Zr", 0.0731, 0.9606, 0.8443], ["O", 0.4525, 0.4871, 0.4887], ["Zr", 0.49, 0.49, 0.6313], ["O", 0.8621, 0.3669, 0.457], ["O", 0.5712, 0.7221, 0.9601], ["O", 0.5341, 0.2559, 0.9564], ["Zr", 0.799, 0.9681, 0.5011], ["O", 0.2537, 0.3263, 0.4755], ["O", 0.1842, 0.4769, 0.9542], ["O", 0.5954, 0.1037, 0.7419], ["O", 0.0284, 0.2549, 0.9482], ["O", 0.7859, 0.5035, 0.6633], ["O", 0.8727, 0.1933, 0.7454], ["O", 0.6459, 0.2975, 0.4947], ["O", 0.8638, 0.8825, 0.987], ["Zr", 0.7546, 0.694, 0.6796], ["O", 0.7517, 0.8048, 0.4788], ["Zr", 0.7175, 0.4118, 0.8849], ["O", 0.7182, 0.019, 0.6474], ["Ga", 0.9437, 0.8345, 0.7658], ["O", 0.6192, 0.8157, 0.7069], ["O", 0.9016, 0.9719, 0.7167], ["Zr", 0.2474, 0.2956, 0.6813], ["O", 0.7753, 0.257, 0.8261], ["O", 0.6831, 0.0131, 0.9562], ["O", 0.9991, 0.0423, 0.6319], ["O", 0.6692, 0.5759, 0.7356], ["O", 0.2019, 0.0652, 0.5644], ["Ga", 0.6118, 0.137, 0.9279], ["Zr", 0.0414, 0.0993, 0.7354], ["O", 0.422, 0.1397, 0.807], ["Zr", 0.4661, 0.7737, 0.6668], ["O", 0.5311, 0.8179, 0.8726], ["Ga", 0.9793, 0.9059, 0.6652], ["O", 0.3682, 0.3783, 0.9922], ["O", 0.1135, 0.4156, 0.8106], ["O", 0.5029, 0.601, 0.7994], ["O", 0.6136, 0.4284, 0.5815], ["O", 0.7518, 0.2299, 0.911], ["O", 0.26, 0.0003, 0.8581], ["O", 0.1022, 0.9208, 0.7737], ["O", 0.4203, 0.6921, 0.7281], ["O", 0.3751, 0.3991, 0.7957], ["Ga", 0.7614, 0.0611, 0.5941], ["O", 0.6901, 0.7674, 0.7981], ["Zr", 0.7363, 0.3981, 0.7155], ["Zr", 0.9371, 0.3167, 0.8037], ["O", 0.7541, 0.4987, 0.9422], ["O", 0.9684, 0.3205, 0.8709], ["O", 0.2676, 0.5216, 0.8684], ["O", 0.1242, 0.2742, 0.5871]]}, "structure_after_r2scan": {"lattice_angstrom": [[10.88, 0.0, 0.0], [0.0, 10.88, 0.0], [0.0, 0.0, 31.378]], "sites_fractional": [["Si", 0.0367, 0.0292, 0.4303], ["Si", 0.228, 0.242, 0.4281], ["Si", 0.9785, 0.4597, 0.4344], ["Si", 0.282, 0.7591, 0.4352], ["Si", 0.4675, 0.9831, 0.434], ["Si", 0.7837, 0.2463, 0.433], ["Si", 0.5242, 0.5223, 0.441], ["Si", 0.7231, 0.7346, 0.4357], ["Si", 0.1174, 0.3746, 0.3852], ["Si", 0.3712, 0.1254, 0.3894], ["Si", 0.1325, 0.8674, 0.3936], ["Si", 0.3849, 0.6202, 0.3912], ["Si", 0.6267, 0.3666, 0.3983], ["Si", 0.8872, 0.1217, 0.3856], ["Si", 0.6192, 0.877, 0.392], ["Si", 0.8732, 0.621, 0.3965], ["Si", 0.0003, 0.2495, 0.3424], ["Si", 0.2479, 0.9969, 0.3468], ["Si", 0.9985, 0.7469, 0.35], ["Si", 0.2521, 0.5018, 0.347], ["Si", 0.5021, 0.2515, 0.3488], ["Si", 0.749, 0.9972, 0.3473], ["Si", 0.502, 0.75, 0.3465], ["Si", 0.7477, 0.497, 0.3503], ["Si", 0.125, 0.125, 0.3034], ["Si", 0.375, 0.375, 0.3034], ["Si", 0.125, 0.625, 0.3034], ["Si", 0.375, 0.875, 0.3034], ["Si", 0.625, 0.125, 0.3034], ["Si", 0.875, 0.375, 0.3034], ["Si", 0.625, 0.625, 0.3034], ["Si", 0.875, 0.875, 0.3034], ["Si", 0.0, 0.0, 0.26], ["Si", 0.25, 0.25, 0.26], ["Si", 0.0, 0.5, 0.26], ["Si", 0.25, 0.75, 0.26], ["Si", 0.5, 0.0, 0.26], ["Si", 0.75, 0.25, 0.26], ["Si", 0.5, 0.5, 0.26], ["Si", 0.75, 0.75, 0.26], ["Si", 0.125, 0.375, 0.2167], ["Si", 0.375, 0.125, 0.2167], ["Si", 0.125, 0.875, 0.2167], ["Si", 0.375, 0.625, 0.2167], ["Si", 0.625, 0.375, 0.2167], ["Si", 0.875, 0.125, 0.2167], ["Si", 0.625, 0.875, 0.2167], ["Si", 0.875, 0.625, 0.2167], ["Si", 0.0, 0.25, 0.1734], ["Si", 0.25, 0.0, 0.1734], ["Si", 0.0, 0.75, 0.1734], ["Si", 0.25, 0.5, 0.1734], ["Si", 0.5, 0.25, 0.1734], ["Si", 0.75, 0.0, 0.1734], ["Si", 0.5, 0.75, 0.1734], ["Si", 0.75, 0.5, 0.1734], ["Si", 0.125, 0.125, 0.13], ["Si", 0.375, 0.375, 0.13], ["Si", 0.125, 0.625, 0.13], ["Si", 0.375, 0.875, 0.13], ["Si", 0.625, 0.125, 0.13], ["Si", 0.875, 0.375, 0.13], ["Si", 0.625, 0.625, 0.13], ["Si", 0.875, 0.875, 0.13], ["Si", 0.0009, 0.0026, 0.0845], ["Si", 0.2532, 0.2443, 0.0873], ["Si", 0.9976, 0.5029, 0.0868], ["Si", 0.2458, 0.7531, 0.0847], ["Si", 0.5007, 0.0026, 0.0876], ["Si", 0.7495, 0.2509, 0.0853], ["Si", 0.4962, 0.5078, 0.0856], ["Si", 0.7478, 0.7487, 0.0872], ["Si", 0.1247, 0.3704, 0.0473], ["Si", 0.3833, 0.1269, 0.0421], ["Si", 0.1287, 0.8833, 0.0386], ["Si", 0.3684, 0.6302, 0.0394], ["Si", 0.6284, 0.3873, 0.0436], ["Si", 0.8723, 0.1242, 0.0397], ["Si", 0.6217, 0.8748, 0.0456], ["Si", 0.8731, 0.6299, 0.0423], ["Si", 0.9856, 0.2744, 0.0014], ["Si", 0.2842, 0.9872, 0.9963], ["Si", 0.9733, 0.7775, 0.0006], ["Si", 0.2599, 0.4711, 0.0027], ["Si", 0.4844, 0.2846, 0.003], ["Si", 0.7592, 0.9748, 0.0002], ["Si", 0.484, 0.7759, 0.9997], ["Si", 0.7746, 0.4832, 0.9977], ["Zr", 0.236, 0.4946, 0.4936], ["O", 0.6317, 0.0194, 0.828], ["Ga", 0.0971, 0.4387, 0.5973], ["O", 0.3646, 0.9494, 0.7163], ["O", 0.241, 0.0616, 0.9534], ["O", 0.6273, 0.6275, 0.4527], ["O", 0.1276, 0.9648, 0.7046], ["O", 0.899, 0.9966, 0.5606], ["O", 0.3633, 0.3693, 0.6279], ["Zr", 0.7902, 0.5957, 0.7912], ["O", 0.9849, 0.0414, 0.8929], ["O", 0.1797, 0.7236, 0.7057], ["O", 0.8707, 0.4415, 0.7621], ["Ga", 0.3014, 0.111, 0.9031], ["O", 0.3027, 0.4547, 0.7146], ["O", 0.2205, 0.4415, 0.556], ["Ga", 0.9541, 0.696, 0.9048], ["Zr", 0.0407, 0.106, 0.5837], ["Ga", 0.729, 0.8723, 0.8436], ["O", 0.0764, 0.773, 0.8699], ["O", 0.5999, 0.6714, 0.6451], ["Ga", 0.5463, 0.3999, 0.5309], ["O", 0.3586, 0.884, 0.6363], ["O", 0.5597, 0.3346, 0.856], ["O", 0.0239, 0.5429, 0.8884], ["O", 0.2492, 0.6731, 0.4765], ["Zr", 0.2524, 0.8196, 0.7522], ["O", 0.0624, 0.4941, 0.4761], ["O", 0.9347, 0.4614, 0.5891], ["Zr", 0.1265, 0.3972, 0.9057], ["O", 0.963, 0.6547, 0.8074], ["O", 0.2424, 0.2506, 0.8734], ["O", 0.3752, 0.871, 0.4491], ["O", 0.6059, 0.3525, 0.7643], ["Zr", 0.4444, 0.4891, 0.85], ["O", 0.4724, 0.0848, 0.8968], ["O", 0.2841, 0.2048, 0.7391], ["Zr", 0.2401, 0.2668, 0.8052], ["O", 0.5489, 0.4326, 0.6897], ["O", 0.7979, 0.4728, 0.8415], ["Ga", 0.6345, 0.708, 0.9105], ["O", 0.0629, 0.1807, 0.7937], ["O", 0.0696, 0.2375, 0.6943], ["O", 0.3844, 0.8798, 0.9817], ["Zr", 0.7287, 0.0952, 0.6975], ["Zr", 0.4679, 0.488, 0.7475], ["O", 0.8867, 0.9126, 0.8225], ["O", 0.8641, 0.2111, 0.5965], ["O", 0.7942, 0.744, 0.8887], ["O", 0.5059, 0.0551, 0.4769], ["O", 0.3015, 0.1479, 0.6455], ["Zr", 0.7937, 0.3824, 0.6128], ["Zr", 0.3039, 0.2384, 0.5813], ["Ga", 0.2506, 0.99, 0.6603], ["Ga", 0.549, 0.76, 0.7663], ["O", 0.3672, 0.6269, 0.6475], ["Zr", 0.129, 0.5985, 0.8334], ["O", 0.4263, 0.8603, 0.7912], ["O", 0.8633, 0.7266, 0.7399], ["O", 0.8806, 0.3782, 0.9933], ["Ga", 0.4134, 0.0881, 0.7452], ["O", 0.9731, 0.9852, 0.4749], ["O", 0.5791, 0.5561, 0.8882], ["Ga", 0.2342, 0.5844, 0.6815], ["O", 0.7529, 0.1302, 0.4674], ["O", 0.4545, 0.2599, 0.5462], ["O", 0.732, 0.2651, 0.6671], ["Ga", 0.5966, 0.1618, 0.5064], ["O", 0.2386, 0.6883, 0.7965], ["O", 0.1333, 0.136, 0.4461], ["O", 0.6702, 0.0522, 0.544], ["O", 0.1389, 0.4728, 0.6535], ["Ga", 0.9194, 0.1846, 0.91], ["Zr", 0.6065, 0.2056, 0.8066], ["Zr", 0.4585, 0.9571, 0.8457], ["O", 0.8916, 0.7787, 0.6551], ["O", 0.0173, 0.7142, 0.9567], ["Zr", 0.0733, 0.9453, 0.852], ["O", 0.4602, 0.4936, 0.4902], ["Zr", 0.4982, 0.498, 0.6351], ["O", 0.8812, 0.3518, 0.4503], ["O", 0.5627, 0.7155, 0.9613], ["O", 0.5427, 0.2607, 0.9559], ["Zr", 0.8113, 0.9761, 0.5004], ["O", 0.2734, 0.3315, 0.4671], ["O", 0.1855, 0.477, 0.9571], ["O", 0.5825, 0.1144, 0.7389], ["O", 0.032, 0.253, 0.9506], ["O", 0.7926, 0.5004, 0.666], ["O", 0.8461, 0.2085, 0.7379], ["O", 0.6643, 0.3149, 0.5053], ["O", 0.8665, 0.8768, 0.9864], ["Zr", 0.7583, 0.6928, 0.6858], ["O", 0.7645, 0.8139, 0.4782], ["Zr", 0.7088, 0.4087, 0.8925], ["O", 0.7031, 0.0205, 0.6415], ["Ga", 0.9481, 0.8107, 0.7801], ["O", 0.6218, 0.8195, 0.7123], ["O", 0.8909, 0.9957, 0.7056], ["Zr", 0.233, 0.3047, 0.6773], ["O", 0.7783, 0.2246, 0.8228], ["O", 0.6905, 0.009, 0.9554], ["O", 0.0856, 0.9845, 0.6279], ["O", 0.6767, 0.5737, 0.7379], ["O", 0.199, 0.1095, 0.5549], ["Ga", 0.6111, 0.1319, 0.9297], ["Zr", 0.018, 0.1154, 0.7336], ["O", 0.4148, 0.126, 0.8053], ["Zr", 0.4663, 0.782, 0.6711], ["O", 0.5736, 0.8338, 0.8748], ["Ga", 0.9948, 0.8982, 0.6702], ["O", 0.3721, 0.3776, 0.9907], ["O", 0.1147, 0.4119, 0.8116], ["O", 0.5054, 0.5905, 0.8016], ["O", 0.6186, 0.4418, 0.5866], ["O", 0.7526, 0.2268, 0.9118], ["O", 0.262, 0.9889, 0.8607], ["O", 0.0961, 0.9004, 0.7836], ["O", 0.4251, 0.6856, 0.7292], ["O", 0.3745, 0.3909, 0.7967], ["Ga", 0.7637, 0.07, 0.5911], ["O", 0.6882, 0.7562, 0.8013], ["Zr", 0.74, 0.3884, 0.7174], ["Zr", 0.9259, 0.3207, 0.81], ["O", 0.7463, 0.5071, 0.9462], ["O", 0.9721, 0.308, 0.8735], ["O", 0.2687, 0.5102, 0.8709], ["O", 0.1222, 0.2708, 0.6086]]}, "definitions": "The barrier for holes is the channel's valence edge less the insulator's, and that for electrons is the insulator's conduction edge less the channel's. By our own rule, the glass's valence edge passes over one filled level for every 20 anions, which in oxides usually puts it 0.2 to 0.7 eV under the highest, and with nitrogen can put it further. Its conduction edge passes over up to as many empty levels that are spread over fewer than ten atoms.", "run_times": ["r²SCAN and HSE06 on the channel's crystal in our DFT code (8 atoms): 26 s on 16 vCPUs (Intel Xeon).", "melt, quench and vibrations of the glass with PET-MAD, 6 runs (112 atoms): 2,018 to 3,136 s each on 4 vCPUs (AMD EPYC).", "r²SCAN relaxation of the glass in our DFT code, 6 runs (112 atoms): 100 to 1,210 s each on 16 vCPUs (AMD EPYC, Intel Xeon).", "levels of the glass in our DFT code, once with HSE06 and twice with dielectric-dependent PBE0, 6 runs (112 atoms): 332 to 694 s each on 16 vCPUs (AMD EPYC, Intel Xeon).", "melt and quench of the insulator on the channel with PET-MAD, 10 runs (216 atoms): 695 to 1,770 s each on 16 vCPUs (AMD EPYC, Intel Xeon).", "r²SCAN relaxation of the stack in our DFT code, 10 runs (216 atoms): 104 to 413 s each on 16 vCPUs (AMD EPYC, Intel Xeon)."]}